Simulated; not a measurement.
{"material": "ScRuP", "space_group": "P-62m (189)", "method": "Plane-wave PAW DFT in our DFT code, on a perfect, fully ordered crystal, which may really be disordered, or stable only at another pressure or temperature. The main method, r²SCAN, relaxed it at 0 K within its space group, and searched its primitive cell for a lower electronic or magnetic state. Its Fermi surface is in r²SCAN, PBEsol, LAK (the meta-GGA of Lebeda, Aschebrock and Kümmel), HSE06 and r²SCAN with spin–orbit coupling, all from that structure and any moments, with no further search. Spin–orbit coupling is left out unless it's named. The interpolated bands were cut into sheets at a row of energies, for a thermal mean at 295 K, and Chambers's formula was summed over the electrons' semiclassical orbits on them, without magnetic breakdown. Except in any section on phonons, the scattering isn't calculated. Every state is assumed to have either the same mean free path λ or the same relaxation time, whose size then cancels from the weak-field Hall coefficient. The Hall tensors for assumed scattering in r²SCAN, PBEsol, LAK, HSE06 and r²SCAN with spin–orbit coupling, at 295 and 0 K, and any bands' parts of them, come instead from further runs, in which our own code summed the weak-field limit of Chambers's formula over the sheets' triangles, with no orbits. Those sheets were cut at the usual accuracy.", "definitions": "The Hall tensor R is that of E = (R B) × J, and is negative for electrons. Its mean is a third of its trace. The Hall density is 1/|eR|, from that mean, and counts the carriers only for a single round pocket. ρλ is the resistivity times an equal path, and its mean is that of the mean conductivity. The Hall mobility is the size of the mean R over the mean resistivity, so in an anisotropic metal it mixes directions. It's left out where the anisotropy is extreme, or puts it above the mobility for every choice of axes. The ballistic conductance is per area of the named plane. x lies along a, y in the plane of a and b, and z at right angles to both.", "tests": "Our tests, as shares of a Hall tensor's largest component (or of 0.5e-10 m³/C, if that is more), for assumed scattering: in the main method, finer meshes and sheets moved about 4,000 metals' tensors at 0 K by a median 0.3%, about one in 100 by over 10%, and the worst by 56%. Our own sum over the triangles stands in for the orbits where the usual sheets failed, where ρλ differs over tenfold between directions, or where the tensors at 0 and 295 K lie very far apart. In PBEsol, VASP with BoltzTraP2 repeated 131 cells of up to 8 atoms within a median 2.5% for equal paths and 5% for equal times, though a tenth were over about 20% off, and the worst 73%. The finer settings moved the mean transverse magnetoresistance at 100 T nm by a median 0.3% of itself and up to 20%, where it's over 0.001%. HSE06's k-mesh is twice as coarse as the others', and neither it nor the phonons' meshes were tested.", "lab_check": "Our Hall coefficients missed their lab check, which was fixed beforehand for equal paths. In 15 nonmagnetic compounds at room temperature, two of them silicides and none an aluminide, the main method's differed from the measured ones by a median 59%, with one sign wrong, and 5 of 14 elements' signs were wrong too. For equal times the compounds' differed by 57%, with no sign wrong. With the phonons' own scattering they differed by 39%, with no sign wrong, in the 14 that gave a value. Most of the measurements are of films or were read off figures, and three doubtful ones were left out. Other studies of three of our worst misses, which we looked for only afterwards, differ from those used by up to tenfold and lie nearer to ours, so these figures may overstate our errors up to twofold.", "series": ["Crystals in P-62m with 1+2 P, 3 Ru and 3 X in the primitive cell: Hall coefficients", "Crystals in P-62m with 3 Ru, 3 Sc and 1+2 X in the primitive cell: Hall coefficients"], "doubts": ["Some of these results are doubtful; see the notes after them."], "with_the_phonons'_scattering": "Its phonons weren't calculated, so its stability is unchecked too.", "Hall_coefficient_at_295_K_for_assumed_scattering_1e-10_m3_C": {"r²SCAN": {"equal_mean_free_paths": {"field along a": -2.97, "field along c": 52.6, "mean": 15.5}, "equal_relaxation_times": {"field along a": 0.015, "field along c": 40.4, "mean": 13.5}}, "PBEsol": {"equal_mean_free_paths": {"field along a": -1.73, "field along c": 48.8, "mean": 15.1}, "equal_relaxation_times": {"field along a": 0.39, "field along c": 39.4, "mean": 13.4}}, "LAK": {"equal_mean_free_paths": {"field along a": -3.54, "field along c": 58.5, "mean": 17.1}, "equal_relaxation_times": {"field along a": -0.376, "field along c": 42.7, "mean": 14.0}}, "HSE06": {"equal_mean_free_paths": {"field along a": -7.64, "field along c": 52.3, "mean": 12.4}, "equal_relaxation_times": {"field along a": -0.677, "field along c": 38.8, "mean": 12.5}}, "r²SCAN with spin–orbit coupling": {"equal_mean_free_paths": {"field along a": -2.99, "field along c": 53.4, "mean": 15.8}, "equal_relaxation_times": {"field along a": -0.049, "field along c": 41.3, "mean": 13.7}}}, "its_mean_for_equal_paths": {"sign": "All 5 methods with a value have it positive, though they share that assumption.", "range_across_methods_1e-10_m3_C": 4.7, "as_percent_of_their_mean_size": 31.0}, "from_that_mean": {"r²SCAN": {"sign": "as of holes", "Hall_density_1e22_per_cm3": 0.401, "Hall_density_per_atom": 0.0598}, "PBEsol": {"sign": "as of holes", "Hall_density_1e22_per_cm3": 0.413, "Hall_density_per_atom": 0.0615}, "LAK": {"sign": "as of holes", "Hall_density_1e22_per_cm3": 0.364, "Hall_density_per_atom": 0.0542}, "HSE06": {"sign": "as of holes", "Hall_density_1e22_per_cm3": 0.505, "Hall_density_per_atom": 0.0752, "Hall_mobility_for_each_nm_of_path_cm2_V_s": 6.71}, "r²SCAN with spin–orbit coupling": {"sign": "as of holes", "Hall_density_1e22_per_cm3": 0.395, "Hall_density_per_atom": 0.0588}}, "by_band_in_r²SCAN_for_equal_paths": {"about": "The bands near the Fermi level, upwards in energy, but for those with next to no part. Two that a screw axis sticks together on a face of the zone count as one.", "bands": [{"percent_of_the_conductivity": 3.5, "part_of_the_mean_Hall_coefficient_1e-10_m3_C": 6.14}, {"percent_of_the_conductivity": 48.7, "part_of_the_mean_Hall_coefficient_1e-10_m3_C": 9.42}, {"percent_of_the_conductivity": 23.9, "part_of_the_mean_Hall_coefficient_1e-10_m3_C": 0.026}, {"percent_of_the_conductivity": 24.0, "part_of_the_mean_Hall_coefficient_1e-10_m3_C": -0.041}]}, "magnetoresistance": {"about": "The rise of the resistivity in a field, in % and to no finer than 0.001, for equal paths. It depends only on the field times the path. A mean is over fields and currents along x, y and z. These values have no lab check.", "transverse_mean": {"r²SCAN": {"100 T nm": 0.45, "1000 T nm": 31.0}, "PBEsol": {"100 T nm": 0.48, "1000 T nm": 29.0}, "LAK": {"100 T nm": 0.47, "1000 T nm": 31.0}, "HSE06": {"100 T nm": 0.51, "1000 T nm": 33.0}, "r²SCAN with spin–orbit coupling": {"100 T nm": 0.45, "1000 T nm": 31.0}}, "longitudinal_mean": {"r²SCAN": {"100 T nm": 0.32, "1000 T nm": 17.0}, "PBEsol": {"100 T nm": 0.3, "1000 T nm": 16.0}, "LAK": {"100 T nm": 0.33, "1000 T nm": 19.0}, "HSE06": {"100 T nm": 0.47, "1000 T nm": 25.0}, "r²SCAN with spin–orbit coupling": {"100 T nm": 0.32, "1000 T nm": 18.0}}, "in_r²SCAN_at_100_T_nm": {"field along x": {"current along x": 0.48, "current along y": 1.1, "current along z": 0.067}, "field along y": {"current along x": 1.1, "current along y": 0.47, "current along z": 0.067}, "field along z": {"current along x": 0.23, "current along y": 0.23, "current along z": 0.0}}}, "Fermi_surface": {"r²SCAN": {"rho_lambda_1e-16_ohm_m2": {"along a": 94.1, "along c": 6.49, "mean": 17.1}, "mean_speed_1e5_m_s": 5.89, "ballistic_conductance_1e15_S_m2": {"(0001)": 0.811, "(10-10)": 0.139, "(11-20)": 0.138, "(10-11)": 0.688}}, "PBEsol": {"rho_lambda_1e-16_ohm_m2": {"along a": 86.7, "along c": 6.33, "mean": 16.6}, "mean_speed_1e5_m_s": 5.61, "ballistic_conductance_1e15_S_m2": {"(0001)": 0.832, "(10-10)": 0.148, "(11-20)": 0.148, "(10-11)": 0.707}}, "LAK": {"rho_lambda_1e-16_ohm_m2": {"along a": 102.0, "along c": 6.51, "mean": 17.3}, "mean_speed_1e5_m_s": 5.93, "ballistic_conductance_1e15_S_m2": {"(0001)": 0.805, "(10-10)": 0.132, "(11-20)": 0.131, "(10-11)": 0.683}}, "HSE06": {"rho_lambda_1e-16_ohm_m2": {"along a": 129.0, "along c": 6.78, "mean": 18.4}, "mean_speed_1e5_m_s": 7.13, "ballistic_conductance_1e15_S_m2": {"(0001)": 0.768, "(10-10)": 0.112, "(11-20)": 0.111, "(10-11)": 0.65}}, "r²SCAN with spin–orbit coupling": {"rho_lambda_1e-16_ohm_m2": {"along a": 94.9, "along c": 6.48, "mean": 17.1}, "mean_speed_1e5_m_s": 5.86, "ballistic_conductance_1e15_S_m2": {"(0001)": 0.811, "(10-10)": 0.137, "(11-20)": 0.136, "(10-11)": 0.688}}}, "at_0_K": {"Hall_coefficient_1e-10_m3_C": {"r²SCAN": {"equal_mean_free_paths": {"field along a": -2.94, "field along c": 52.3, "mean": 15.5}, "equal_relaxation_times": {"field along a": -0.041, "field along c": 40.1, "mean": 13.3}}}, "largest_change_of_a_component_with_finer_meshes_and_sheets_in_r²SCAN": {"equal_mean_free_paths": {"1e-10_m3_C": 0.13, "percent_of_the_largest_component": 0.3}, "equal_relaxation_times": {"1e-10_m3_C": 0.09, "percent_of_the_largest_component": 0.2}}}, "copper_calculated_likewise": {"Hall_coefficient_at_295_K_1e-10_m3_C": {"with_the_phonons'_scattering": {"r²SCAN": -0.399, "PBEsol": -0.389, "RPBE": -0.477}, "equal_mean_free_paths": {"r²SCAN": -0.357, "PBEsol": -0.358, "LAK": -0.35, "HSE06": -0.375}, "equal_relaxation_times": {"r²SCAN": -0.452, "PBEsol": -0.453, "LAK": -0.444, "HSE06": -0.472}}, "transverse_magnetoresistance_at_100_T_nm_percent": {"r²SCAN": 0.027, "PBEsol": 0.027, "LAK": 0.027, "HSE06": 0.028}}, "structure_in_r²SCAN": {"conventional_cell": {"lengths_A": [6.538, 6.538, 3.6205], "angles_deg": [90.0, 90.0, 120.0]}, "primitive_vectors_A": [[6.538, 0.0, 0.0], [-3.269, 5.6621, 0.0], [0.0, 0.0, 3.6205]], "fractional_sites": [["Sc", 0.4098, 0.0, 0.0], ["Sc", 0.0, 0.4098, 0.0], ["Sc", 0.5902, 0.5902, 0.0], ["Ru", 0.7567, 0.0, 0.5], ["Ru", 0.0, 0.7567, 0.5], ["Ru", 0.2433, 0.2433, 0.5], ["P", 0.0, 0.0, 0.0], ["P", 0.3333, 0.6667, 0.5], ["P", 0.6667, 0.3333, 0.5]]}, "notes_on_the_results": {"doubts": ["In HSE06 the program warned of a possible lower state, with a gap or unpaired spins, though true metals can get that warning too. None was searched for.", "In r²SCAN its ρλ differs 15-fold between directions, so a polycrystal's Hall coefficient can lie far from this mean."]}, "run_times": ["r²SCAN relaxation of the crystal, with a search for lower electronic states, in our DFT code (9 atoms): 124 s on 32 vCPUs (AMD EPYC 9755).", "r²SCAN Fermi sheets at 295 K, with their orbits in a magnetic field, in our DFT code (9 atoms): 50 s on 16 vCPUs (Intel Xeon).", "r²SCAN Fermi sheets at 0 K, with their orbits in a magnetic field, in our DFT code, 2 runs (9 atoms): 20 to 45 s each on 16 vCPUs (AMD EPYC 9755, Intel Xeon).", "PBEsol Fermi sheets at 295 K, with their orbits in a magnetic field, in our DFT code (9 atoms): 36 s on 16 vCPUs (AMD EPYC).", "LAK Fermi sheets at 295 K, with their orbits in a magnetic field, in our DFT code (9 atoms): 35 s on 16 vCPUs (AMD EPYC).", "HSE06 Fermi sheets at 295 K, with their orbits in a magnetic field, in our DFT code (9 atoms): 76 s on 16 vCPUs (AMD EPYC).", "r²SCAN with spin–orbit coupling Fermi sheets at 295 K, with their orbits in a magnetic field, in our DFT code (9 atoms): 126 s on 16 vCPUs (AMD EPYC 9755).", "r²SCAN Fermi sheets at 295 K, for the sum over their triangles, in our DFT code (9 atoms): 46 s on 16 vCPUs (AMD EPYC).", "PBEsol Fermi sheets at 295 K, for the sum over their triangles, in our DFT code (9 atoms): 33 s on 16 vCPUs (AMD EPYC).", "LAK Fermi sheets at 295 K, for the sum over their triangles, in our DFT code (9 atoms): 79 s on 16 vCPUs (AMD EPYC).", "HSE06 Fermi sheets at 295 K, for the sum over their triangles, in our DFT code (9 atoms): 199 s on 16 vCPUs (AMD EPYC).", "r²SCAN with spin–orbit coupling Fermi sheets at 295 K, for the sum over their triangles, in our DFT code (9 atoms): 449 s on 16 vCPUs (Intel Xeon).", "r²SCAN Fermi sheets at 0 K, for the sum over their triangles, in our DFT code (9 atoms): 31 s on 16 vCPUs (Intel Xeon)."]}